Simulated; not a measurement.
{"material": "amorphous Sb₁₃As₆Ge₆Se₇₅", "nominal_atomic_percent": {"As": 6.0, "Ge": 6.0, "Sb": 13.0, "Se": 75.0}, "how_its_cells_were_made": "A learned potential (a NEP) cooled 6 melts of about 100 atoms (starting temperature 1200 K) at 0.7 K/ps, under 0.3 GPa, and another, PET-MAD, annealed them. VASP, in r²SCAN+rVV10 without spin, then relaxed each glass's atoms and volume at 0 K. The melts were cooled under a load, which was chosen to bring six trial glasses near their measured densities. So fast a quench leaves more disorder than a real glass has, and the composition may really crystallise or unmix.", "cell": "Number 5 of 6. One cell's values scatter about the glass's.", "atoms_in_the_cell": {"As": 6, "Ge": 6, "Sb": 12, "Se": 73}, "structure": {"method": "A learned potential's quench, last relaxed in r²SCAN+rVV10 by our DFT code.", "cubic_cell_side_angstrom": 14.362, "positions_angstrom": {"As": [[9.54, 12.47, 0.25], [4.6, 10.11, 3.38], [5.86, 5.56, 1.92], [8.31, 8.33, 9.55], [10.85, 7.01, 13.14], [2.65, 11.86, 8.38]], "Ge": [[3.69, 6.02, 13.46], [3.82, 12.74, 1.16], [6.8, 9.98, 12.65], [14.2, 10.68, 10.29], [10.52, 6.18, 1.77], [11.46, 1.64, 9.58]], "Sb": [[4.29, 0.31, 3.93], [14.19, 0.04, 12.45], [12.67, 6.36, 4.47], [2.74, 7.51, 10.24], [11.17, 10.65, 11.65], [5.85, 11.99, 9.7], [10.6, 9.68, 3.79], [0.24, 0.52, 8.13], [0.24, 0.24, 1.73], [6.26, 9.99, 6.64], [8.75, 13.14, 3.69], [4.29, 4.33, 8.29]], "Se": [[9.66, 7.14, 3.75], [9.88, 0.13, 10.66], [4.3, 12.56, 13.17], [7.83, 11.72, 11.46], [2.7, 2.63, 9.53], [7.26, 10.01, 0.62], [7.34, 1.43, 5.06], [3.16, 14.04, 7.68], [11.37, 12.83, 13.12], [9.18, 1.66, 0.37], [5.25, 7.28, 0.33], [7.4, 12.11, 7.63], [2.99, 3.09, 6.27], [2.62, 11.02, 2.25], [8.91, 6.27, 0.07], [13.91, 3.16, 5.22], [13.51, 9.64, 12.3], [9.59, 10.03, 0.4], [7.43, 6.13, 9.03], [0.58, 6.07, 10.27], [4.3, 11.28, 5.48], [6.97, 6.18, 6.73], [12.25, 11.82, 9.59], [0.53, 12.63, 0.23], [7.61, 7.9, 11.82], [8.65, 4.77, 5.83], [4.51, 5.79, 11.26], [10.02, 13.38, 5.92], [1.05, 8.55, 5.08], [11.88, 12.02, 5.55], [8.14, 10.63, 3.93], [11.49, 4.02, 2.09], [13.59, 1.78, 14.31], [11.98, 4.24, 6.02], [7.91, 0.55, 9.45], [3.11, 6.6, 7.83], [8.06, 2.74, 6.89], [0.89, 13.88, 5.74], [0.82, 3.13, 7.33], [2.14, 3.09, 11.78], [9.71, 3.92, 11.64], [3.64, 4.69, 2.31], [3.03, 0.67, 1.55], [12.28, 7.4, 0.75], [9.63, 2.61, 2.44], [5.98, 7.01, 3.81], [6.11, 1.43, 12.62], [11.7, 4.81, 12.53], [0.23, 5.93, 12.64], [10.23, 9.25, 6.36], [5.55, 2.6, 3.93], [1.78, 7.43, 13.57], [2.38, 0.85, 12.43], [4.39, 10.28, 12.62], [13.28, 13.55, 4.37], [12.11, 0.97, 7.41], [10.87, 12.99, 2.2], [10.19, 3.68, 9.34], [0.84, 6.17, 5.08], [3.47, 3.86, 0.1], [10.69, 7.71, 10.02], [5.31, 9.52, 9.07], [6.78, 2.32, 10.53], [13.58, 9.08, 3.66], [1.61, 12.21, 10.65], [13.42, 2.2, 10.74], [5.85, 13.28, 2.32], [0.54, 9.25, 8.53], [0.63, 11.28, 7.16], [11.43, 6.36, 8.25], [7.11, 2.81, 14.17], [3.75, 7.94, 4.0], [12.24, 8.05, 6.73]]}}, "density": {"method": "The volume that VASP's r²SCAN+rVV10 gave after the learned potential's quench.", "known_error": "It was about 4% under the measured density in 32 chalcogenide glasses and films.", "g_per_cm3": 4.55}, "thermal_conductivity": {"method": "Calculated by the harmonic theory of Allen and Feldman, in r²SCAN+rVV10 without spin, by our plane-wave PAW DFT code. That relaxed the cell's atoms again at its volume, to 0.003 eV/Å, and found its force constants by perturbation theory, at 300 eV and Γ. They were interpolated to 4×4×4 wavevectors, with the long-ranged forces of the Born charges. A mode's diffusivity sums its couplings to the others by the heat flux, and we gave that sum's delta function a Gaussian's standard deviation of 0.36 meV, which is four spacings of the lower half of the modes. The modes have Bose–Einstein statistics, and the structure is frozen at every temperature. Anharmonicity, the long free paths of sound waves, any electrons' heat and a film's interfaces are left out.", "known_error": "It usually reads low, and it failed its check on changes. For about 35 chalcogenide glasses and films at room temperature, it gave a median of about 0.75 of the measured value, and 0.6 to 1.15 for eight in ten. Most bulk selenides read about 0.7, as did Ge₂Sb₂Te₅, the best-measured film, while one laboratory's films and two Te-rich glasses mostly read high. It followed the changes among bulk Ge–Ga–Se glasses, but among like tellurides it did worse than assuming none. Other temperatures are unchecked, and many such glasses soften or crystallise below 600 K.", "cautions": ["Some of these results are doubtful; see the notes after them."], "at_300_k_w_per_m_k": 0.143, "along_x_y_and_z_at_300_k_w_per_m_k": [0.129, 0.132, 0.167], "by_temperature_w_per_m_k": {"100 K": 0.132, "150 K": 0.138, "200 K": 0.141, "250 K": 0.142, "300 K": 0.143, "400 K": 0.144, "500 K": 0.144, "600 K": 0.144}, "notes_on_the_results": {"cautions": ["In this cell, some interpolated modes away from Γ are imaginary, and are left out."]}}, "dielectric_response": {"method": "Perturbation theory in r²SCAN+rVV10 by our DFT code, on one shifted k-point, with the ions' part from the harmonic modes at Γ. One soft mode can dominate that part in a cell.", "known_error": "These weren't checked against measurements, and defect levels in a quenched cell's gap can inflate them. In 99 chalcogenide cells the electronic constant was a median 6% above that of a method in VASP, and the static one 9%. In this cell, the program warned that the k-points may be too few for this response.", "electronic_dielectric_constant": 8.35, "static_dielectric_constant": 14.1, "mean_born_charges_e": {"As": 1.67, "Ge": 2.46, "Sb": 2.93, "Se": -0.82}}, "run_times": ["r²SCAN+rVV10 relaxation, perturbation theory with a field and Allen–Feldman sums in our DFT code (97 atoms): 1,008 s on 16 vCPUs (AMD EPYC)."]}